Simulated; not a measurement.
{"formula": "KSbSe2", "space_group": "P-1", "property": "relaxed structure and ground state", "method": {"name": "r²SCAN+D4", "program": "dft", "in_general": "The crystal is relaxed with density functional theory in a plane-wave PAW code, using r²SCAN+D4, with spin. That is r²SCAN, a meta-GGA functional, with the D4 correction for dispersion forces. DFT starts from a learned potential's guess (PET-MAD or PET-OMat) where that lies near the starting structure, and from the starting structure too where the guess goes far. A few collinear magnetic orders are tried wherever a moment survives, and the relaxation keeps the starting symmetry unless such an order lowers it. All this is at 0 K, for perfectly ordered crystals, without zero-point energy, spin–orbit coupling or a Hubbard U. D4 adds an attraction between pairs of atoms, whose strength goes by their elements, their numbers of neighbours and their estimated charges, and a term for triples. For many elements the pairs' strength can change abruptly with the number of neighbours, which put steps of up to 40 meV per atom in the energies of their measured crystals as we scaled the cells. Such steps turned up with Be, Na, Mg, K, Ca, Cr, Mn, Fe, Co, Ni, Rb, Sr, Tc, Ru, Pd, In, Sn, Cs, Ba, Eu, Re, Os, Tl and Pb, though seldom with some of them. Smaller ones, of up to about 7 meV per atom, also turned up with some of the other elements, most often Mo and W."}, "notes": ["The dispersion term of r²SCAN+D4 can change abruptly with an atom's number of neighbours. As we scaled measured crystals' cells, this put steps of up to 12 meV per atom in the energies of some with K. We didn't check this crystal or its elements' references for such a step. One could make its cell and energy wrong."], "structure": {"cell": {"a": 6.47, "b": 6.472, "c": 12.454, "alpha": 99.16, "beta": 99.04, "gamma": 103.27}, "sites": [["K", "2i", 0.0626, 0.3233, 0.1536], ["K", "2i", 0.4148, 0.7263, 0.5878], ["Sb", "2i", 0.0781, 0.1975, 0.6497], ["Sb", "2i", 0.4912, 0.7759, 0.0875], ["Se", "2i", 0.0662, 0.2146, 0.4064], ["Se", "2i", 0.1024, 0.2134, 0.8791], ["Se", "2i", 0.4764, 0.8167, 0.8637], ["Se", "2i", 0.4913, 0.2521, 0.6749]], "relaxed_in": "r²SCAN+D4", "starting_structure": "a measured one from the Crystallography Open Database", "before_relaxation": {"space_group": "P-1", "cell": {"a": 6.445, "b": 6.45, "c": 12.481, "alpha": 99.25, "beta": 99.44, "gamma": 103.16}, "sites": [["K", "2i", 0.0637, 0.3241, 0.1536], ["K", "2i", 0.4159, 0.7264, 0.5868], ["Sb", "2i", 0.0792, 0.1955, 0.6512], ["Sb", "2i", 0.4912, 0.7759, 0.086], ["Se", "2i", 0.0631, 0.2142, 0.4057], ["Se", "2i", 0.1036, 0.2157, 0.8792], ["Se", "2i", 0.4758, 0.8173, 0.8646], ["Se", "2i", 0.4909, 0.2526, 0.6762]]}}, "values": {"volume_Å3_per_atom": 30.68, "density_g_per_cm3": 4.31, "formation_energy_eV_per_atom": -0.804, "band_gap_eV": 1.71, "least_direct_gap_eV": 1.77, "magnetic_order": "none"}, "measured": ["Measured at an unlisted temperature: a = 6.445 Å, b = 6.450 Å, c = 12.481 Å, α = 99.25°, β = 99.44° and γ = 103.16° (Zeitschrift für Naturforschung B 32, 1346, 1977; COD 7221206). The relaxed volume is 0.7% larger. In the measured cell, the relaxed fractional coordinates put every atom within 0.03 Å of its measured place."], "notes_on_the_results": {"notes": ["Relaxed KSbSe₂: space group P-1, 16 atoms in the primitive cell, 30.68 Å³ per atom, 4.31 g/cm³", "Neighbours: K1 and K2 have 7 Se at 3.23 to 3.71 Å. Sb1 and Sb2 have 4 Se at 2.56 to 3.04 Å [SbSe₄, with angles of 87 to 178°]. Se1 and Se4 have 2 Sb (1 at 2.56 to 2.58 and 1 at 2.98 to 3.04 Å) and 4 K at 3.23 to 3.71 Å. Se2 and Se3 have 2 Sb at 2.56 to 2.83 Å (92° apart) and 3 K at 3.33 to 3.47 Å. The shortest K–Sb distance is 3.83 Å, K–K 3.84 Å and Sb–Sb 3.89 Å.", "Formation energy: −0.804 eV per atom, from bcc K (space group Im-3m), rhombohedral Sb (space group R-3m) and trigonal Se (space group P3_121).", "Magnetism: no moments survive from a start with parallel spins.", "Band gap (r²SCAN+D4): 1.71 eV, indirect, from the zone-boundary point k = (0, 0.5, 0) to a point near k = (−0.49, 0.17, 0.32). The least direct gap is 1.77 eV, at a point near k = (−0.48, 0.47, 0.09). Here k is in the reciprocal axes of the conventional cell."]}, "run_times": {"this_calculation": ["r²SCAN+D4 single point, 2 runs (16 atoms): 23 s (24 k-points, spin-polarised) and 23 s (100 k-points) on 16 vCPUs (Intel Xeon).", "r²SCAN+D4 relaxation (16 atoms, 24 k-points, 9 steps): 18 s on 16 vCPUs (AMD EPYC).", "r²SCAN+D4 single point with band energies, 5 runs (16 atoms, 24 k-points): from 7 s (bands at 15 k-points) to 21 s (bands at 111 k-points) on 16 vCPUs, summing to 80 s.", "Together these used 38 vCPU-minutes."]}}